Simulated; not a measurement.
{"formula": "SrGa2As2O7", "space_group": "R32", "property": "phonon spectrum", "method": {"name": "harmonic phonons by finite displacements in r²SCAN", "program": "The DFT code for the forces and phonopy 4.13 for the dynamical matrices, with our own scripts for the force constants, their interpolation and the sums", "known_error": "In our tests of r²SCAN on insulators without moments, the highest optical frequency at Γ, without any longitudinal shift, was typically 1.3% from the measured one (91 crystals) and the entropy at 298 K 1.2% (62), with nine in ten within about 6 and 4%, but one soft polar mode was 30% too low. Those tests had phonopy's usual interpolation, and not this one, which hasn't been tested against measurement. It's least sure for the softest sound waves, which it can make too stiff or too soft, and so for the displacements, above all in layers, chains or molecules."}, "notes": ["The force constants are from frozen waves at 4 distinct wavevectors, on a superlattice that is at least 10 Å across. One further wave was calculated apart, and the interpolation doesn't use it.", "The LO–TO splitting is from Born charges and ε∞ found by perturbation theory with r²SCAN.", "The optical frequencies at Γ are without the shift of the longitudinal modes.", "The sums over the modes are given whether or not the crystal survives to each temperature, and leave out anharmonicity and thermal expansion.", "An instability between the calculated wavevectors could be missed, as could a weak one to a uniform strain.", "The Debye temperature is that of a Debye spectrum with the same mean frequency, and can lie far from the usual one, which rests on the sound waves.", "Wavevectors q are in the reciprocal axes of the conventional cell.", "The remaining notes are on the crystal's structure and ground state.", "The gap in r²SCAN is typically 20 to 30% too narrow, by our tests."], "structure": {"cell": {"a": 5.26, "c": 24.33}, "sites": [["Sr", "3a", 0, 0, 0], ["Ga", "6c", 0, 0, 0.4275], ["As", "6c", 0, 0, 0.231], ["O", "3b", 0, 0, 0.5], ["O", "18f", 0.0209, 0.4006, 0.9353]], "relaxed_in": "r²SCAN", "starting_structure": "a calculated one from the Open Quantum Materials Database"}, "values": {"has_imaginary_modes": false, "highest_frequency_cm-1": 985, "optical_frequencies_at_gamma_cm-1": [46, 46, 74, 74, 117, 117, 141, 152, 161, 190, 190, 211, 211, 257, 269, 285, 285, 293, 293, 312, 536, 536, 551, 551, 559, 627, 628, 628, 628, 628, 763, 773, 958], "highest_longitudinal_frequency_at_gamma_cm-1": 985, "frequencies_at_zone_boundary_cm-1": {"q = (0, 0, 3/2)": [25, 25, 43, 43, 74, 74, 90, 95, 116, 116, 164, 184, 190, 190, 210, 210, 258, 268, 286, 286, 292, 292, 315, 536, 536, 551, 551, 620, 627, 627, 627, 628, 628, 765, 775, 985], "q = (1/2, 0, 1/2)": [40, 53, 65, 81, 85, 98, 110, 110, 128, 131, 168, 172, 198, 201, 224, 226, 234, 248, 266, 272, 283, 309, 327, 539, 546, 553, 573, 586, 598, 620, 627, 698, 733, 752, 763, 949], "q = (0, 1/2, 1)": [42, 61, 66, 69, 77, 102, 112, 121, 123, 130, 168, 171, 194, 200, 220, 230, 236, 252, 271, 272, 288, 297, 331, 537, 549, 553, 573, 582, 600, 620, 627, 701, 727, 757, 759, 951]}, "dispersion_cm-1": {"(ζ, 0, 0)": {"ζ = 0": [0, 0, 0, 46, 48, 74, 82, 117, 134, 141, 152, 161, 190, 193, 211, 217, 257, 269, 285, 286, 293, 312, 323, 536, 538, 551, 559, 570, 627, 628, 628, 628, 741, 763, 773, 958], "ζ = 3/4*": [45, 45, 64, 72, 81, 93, 105, 110, 116, 121, 145, 159, 199, 207, 211, 221, 253, 264, 268, 276, 295, 308, 322, 539, 546, 549, 568, 580, 607, 623, 628, 671, 704, 761, 769, 962], "ζ = 3/2": [42, 61, 66, 69, 77, 102, 112, 121, 123, 130, 168, 171, 194, 200, 220, 230, 236, 252, 271, 272, 288, 297, 331, 537, 549, 553, 573, 582, 600, 620, 627, 701, 727, 757, 759, 951]}, "(ζ, ζ, 0)": {"ζ = 0": [0, 0, 0, 46, 48, 74, 82, 117, 134, 141, 152, 161, 190, 193, 211, 217, 257, 269, 285, 286, 293, 312, 323, 536, 538, 551, 559, 570, 627, 628, 628, 628, 741, 763, 773, 958], "ζ = 1/3*": [50, 68, 69, 90, 99, 106, 113, 115, 125, 127, 162, 162, 194, 194, 224, 225, 230, 250, 276, 287, 289, 291, 326, 532, 543, 559, 582, 583, 593, 621, 637, 705, 731, 752, 753, 948], "ζ = 1/2": [42, 61, 66, 69, 77, 102, 112, 121, 123, 130, 168, 171, 194, 200, 220, 230, 236, 252, 271, 272, 288, 297, 331, 537, 549, 553, 573, 582, 600, 620, 627, 701, 727, 757, 759, 951]}, "(0, 0, ζ)": {"ζ = 0": [0, 0, 0, 46, 46, 74, 74, 117, 117, 141, 160, 185, 190, 190, 211, 211, 257, 269, 285, 285, 293, 293, 312, 536, 536, 551, 551, 621, 627, 628, 628, 628, 628, 767, 773, 985], "ζ = 3/4*": [15, 18, 42, 48, 51, 66, 81, 115, 119, 126, 163, 183, 184, 198, 205, 213, 258, 268, 285, 286, 291, 293, 313, 536, 536, 550, 551, 621, 627, 627, 627, 628, 628, 766, 774, 985], "ζ = 3/2": [25, 25, 43, 43, 74, 74, 90, 95, 116, 116, 164, 184, 190, 190, 210, 210, 258, 268, 286, 286, 292, 292, 315, 536, 536, 551, 551, 620, 627, 627, 627, 628, 628, 765, 775, 985]}}, "density_of_states": {"bin_width_cm-1": 50, "percent_of_modes": [3, 13, 12, 8, 10, 13, 5, 0, 0, 0, 6, 9, 8, 2, 3, 6, 0, 0, 1, 2]}, "mean_frequency_cm-1": 348, "mean_frequency_by_element_cm-1": {"Sr": 119, "Ga": 255, "As": 236, "O": 439}, "debye_temperature_of_the_mean_frequency_K": 668, "widest_gap_cm-1": 201, "branch_groups": [{"branches": 23, "range_cm-1": [0, 331], "kinetic_energy_percent": {"O": 43, "Ga": 23, "As": 21, "Sr": 13}}, {"branches": 10, "range_cm-1": [532, 741], "kinetic_energy_percent": {"O": 84}}, {"branches": 2, "range_cm-1": [751, 775], "kinetic_energy_percent": {"O": 92}}, {"branches": 1, "range_cm-1": [948, 985], "kinetic_energy_percent": {"O": 93}}], "zero_point_energy_meV_per_atom": 64.7, "vibrational_free_energy_meV_per_atom": {"50 K": 64, "100 K": 62, "200 K": 49, "298 K": 28, "600 K": -71, "1000 K": -257}, "vibrational_entropy_J_per_K_mol_atoms": {"50 K": 2.7, "100 K": 7.7, "200 K": 16.6, "298 K": 23.5, "600 K": 38.4, "1000 K": 50.5}, "isochoric_heat_capacity_J_per_K_mol_atoms": {"50 K": 4.8, "100 K": 9.9, "200 K": 15.7, "298 K": 19.1, "600 K": 23.0, "1000 K": 24.2}, "isochoric_specific_heat_at_298_K_J_per_g_K": 0.468, "mean_on_site_force_constant_N_per_m": {"Sr": 88, "Ga": 392, "As": 412, "O": 244}, "rms_displacement_along_one_axis_at_298_K_Å": {"Sr": 0.105, "Ga": 0.096, "As": 0.099, "O": 0.141}, "rms_displacement_along_one_axis_at_0_K_Å": {"Sr": 0.044, "Ga": 0.04, "As": 0.042, "O": 0.068}, "rms_displacement_by_axis_at_298_K_Å": {"Sr": {"c": 0.1, "perpendicular to c": 0.107}, "Ga": {"c": 0.106, "perpendicular to c": 0.09}, "As": {"c": 0.104, "perpendicular to c": 0.096}, "O": {"c": 0.137, "perpendicular to c": 0.143}}}, "ground_state": {"method": "r²SCAN", "program": "dft", "energy_above_hull_meV_per_atom": 10, "magnetic_order": "none"}, "notes_on_the_results": {"notes": ["For the interpolation, each force constant, apart from the dipoles' part, which is summed by Ewald's method, is shared among its pair's periodic images, with weights that fall as the seventh power of their distance, and the shares are then adjusted to meet Born and Huang's conditions of rotational invariance and zero stress. That leaves the modes at the superlattice's own wavevectors as they were calculated.", "Calculated apart, the lowest mode is 17 cm⁻¹ at q = (1/8, 0, 1/8), where the interpolation gives 16.", "The zone's boundary is listed only where a wave doubles the cell. The softest mode there has 38% of its kinetic energy on As, 23% on Ga, 22% on O and 17% on Sr, and moves the atoms mostly perpendicular to c.", "The dispersion's lines are in the reciprocal axes of the conventional cell, and run from Γ up to the wave that doubles the primitive cell. A point with * is interpolated, which is least sure for the lowest branches, and can make a real mode imaginary, or an imaginary one real. At ζ = 0 the longitudinal modes have their shift for that direction."]}, "run_times": {"this_property": ["r²SCAN single point, 66 runs: from 10 s (12 atoms, 128 k-points) to 6.4 min (96 atoms, 12 k-points) on 4 vCPUs, summing to 71 min.", "r²SCAN single point, 7 runs: from 11 s (24 atoms, 64 k-points) to 61 s (96 atoms, 12 k-points) on 16 vCPUs, summing to 3.4 min.", "r²SCAN single point, 5 runs (96 atoms, 12 k-points): 4 to 5 s each on one H100 GPU, summing to 21 s.", "r²SCAN DFPT permittivity and Born charges with their ground state (12 atoms, 49 k-points, further k-points of its own for the field's response): 23 s on 4 vCPUs (Intel Xeon 6975P-C).", "phonopy, phonon spectrum and thermal properties from given force constants (12 atoms): 5 s on 4 vCPUs (AMD EPYC).", "phonopy, phonon spectrum and thermal properties from given force constants (12 atoms): 24 s on 1 vCPU (Intel Xeon).", "phonopy, phonon density of states from given force constants (12 atoms): 9 s on 1 vCPU (Intel Xeon).", "phonopy, phonon dispersion from given force constants (12 atoms): 1 s on 1 vCPU (Intel Xeon).", "Together these used 5.7 vCPU-hours and 21 s of an H100."]}}